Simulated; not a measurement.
{"formula": "BaS", "space_group": "Fm-3m", "property": "relaxed structure and ground state", "method": {"name": "r²SCAN-L", "program": "VASP 6.6.1", "in_general": "The crystal is relaxed with density functional theory in VASP, a plane-wave PAW code, using r²SCAN-L, a meta-GGA functional that takes the density's Laplacian in place of the orbitals' kinetic energy, with spin. DFT starts from a learned potential's guess (PET-MAD or PET-OMat) where that lies near the starting structure, and from the starting structure too where the guess goes far. A few collinear magnetic orders are tried wherever a moment survives, and the relaxation keeps the starting symmetry unless such an order lowers it. All this is at 0 K, for perfectly ordered crystals, without zero-point energy, spin–orbit coupling, a Hubbard U or long-range dispersion forces. VASP gives the energies, forces and stresses, and our own optimiser moves the atoms and the cell, with the stress corrected for the finite cutoff. With moments it converges badly in VASP at these settings. In our tests on 16 small magnets a tenth of its runs failed, and only four crystals had a result after four or more hours on 16 CPUs. Four elements that it doesn't take here converged in it to energies that seem too low by over 0.1 eV per atom, and a compound could do the same.", "caveats": ["In our tests this functional took one or more elements, which it isn't run on, to energies that seem too low by over 0.1 eV per atom. A compound could do the same."]}, "values": {"volume_Å3_per_atom": 32.72, "density_g_per_cm3": 4.3, "formation_energy_eV_per_atom": -2.355, "band_gap_eV": 2.42, "least_direct_gap_eV": 2.54, "magnetic_order": "none"}, "structure": {"cell": {"a": 6.397}, "sites": [["Ba", "4a", 0, 0, 0], ["S", "4b", 0.5, 0.5, 0.5]], "relaxed_in": "r²SCAN-L", "starting_structure": "a measured one from the Crystallography Open Database", "before_relaxation": {"space_group": "Fm-3m", "cell": {"a": 6.388}, "sites": [["Ba", "4a", 0, 0, 0], ["S", "4b", 0.5, 0.5, 0.5]]}}, "measured": ["Measured at an unlisted temperature: a = 6.388 Å (Wyckoff, Crystal Structures, volume 1, 1963; COD 9008600). The relaxed volume is 0.4% larger."], "notes_on_the_results": {"notes": ["Relaxed BaS: space group Fm-3m, 2 atoms in the primitive cell, 32.72 Å³ per atom, 4.30 g/cm³", "Neighbours: Ba has 6 S at 3.20 Å [BaS₆ octahedron]. S has 6 Ba at 3.20 Å.", "Formation energy: −2.355 eV per atom, from bcc Ba (space group Im-3m) and orthorhombic S₈ (space group Fddd).", "Magnetism: no moments survive from a start with parallel spins.", "Band gap (r²SCAN-L): 2.42 eV, indirect, from Γ to X. The least direct gap is 2.54 eV, at X."]}, "run_times": {"this_calculation": ["VASP, r²SCAN-L single point, 2 runs (2 atoms): 44 s (7×7×7 k-mesh) and 52 s (4×4×4 k-mesh, spin-polarised, light settings) on 4 vCPUs (AMD EPYC).", "The learned potential PET-OMat, finite-difference Hessian to precondition DFT's relaxation (2 atoms): 12 s on 4 vCPUs (AMD EPYC).", "VASP, r²SCAN-L relaxation (2 atoms, 4×4×4 k-mesh, 3 steps): 81 s on 4 vCPUs (AMD EPYC).", "VASP, r²SCAN-L single point with band energies (2 atoms, 5×5×5 k-mesh, bands at 66 k-points): 1.9 min on 4 vCPUs (AMD EPYC).", "Together these used 20 vCPU-minutes."]}}